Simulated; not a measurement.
{"formula": "NaMnScTe3", "space_group": "Cmcm", "property": "relaxed structure and formation energy", "method": {"name": "r²SCAN+rVV10", "program": "dft"}, "notes": ["A learned potential took the relaxation's first steps, and DFT finished it. No distortion of lower symmetry was looked for, except any that an order of spins or orbitals brings, so the crystal may be unstable against one.", "The values with spin–orbit coupling rest on a further run, with no atom moved and the spins started along c. All the others leave it out.", "The hull is built from a list of measured and predicted phases of these elements, in the same method. Most of those were relaxed by a learned potential and then loosely by DFT, which in a few left the potential's cell as it was.", "In our tests the cohesive energies of 22 transition metals missed by 0.4 eV per atom on average, and a compound carries its elements' errors in proportion.", "A label such as Te1 counts that element's sites, in the structure's order.", "Our list of phases has no other structure of this formula, so none was compared.", "Its gap is called direct or indirect in the zone of the magnetic cell, which is twice as large as the crystal's primitive cell and folds its bands.", "Without a U, the gap in r²SCAN+rVV10 of a compound with moments on an open d shell can be several times too narrow.", "With spin–orbit coupling a gap in r²SCAN+rVV10 is usually too narrow, so it needn't be nearer the real one than the gap without.", "r²SCAN+rVV10 can choose the wrong magnetic order, or give one to a crystal that really has none."], "caution": "Some of these results are doubtful; see the notes after them.", "structure": {"cell": {"a": 4.18, "b": 14.518, "c": 11.199}, "sites": [["Na", "4c", 0, 0.2377, 0.25], ["Mn", "4c", 0, 0.5295, 0.25], ["Sc", "4a", 0, 0, 0], ["Te", "4c", 0, 0.9138, 0.25], ["Te", "8f", 0, 0.3646, 0.557]], "relaxed_in": "r²SCAN+rVV10", "before_relaxation": {"source": "a calculated one from the Open Quantum Materials Database", "space_group": "Cmcm", "cell": {"a": 4.15, "b": 14.665, "c": 11.128}, "sites": [["Na", "4c", 0, 0.238, 0.25], ["Mn", "4c", 0, 0.5352, 0.25], ["Sc", "4a", 0, 0, 0], ["Te", "4c", 0, 0.9173, 0.25], ["Te", "8f", 0, 0.3631, 0.5545]]}}, "values": {"formation_energy_eV_per_atom": -1.083, "energy_above_hull_meV_per_atom": 46, "cohesive_energy_eV_per_atom": 3.8, "band_gap_eV": 1.29, "gap_is_direct": false, "least_direct_gap_eV": 1.37, "density_g_per_cm3": 4.94, "volume_Å3_per_atom": 28.32, "magnetic_order": "antiferromagnetic", "kind_of_order_is_decided_in_this_method": true, "net_moment_μB_per_formula_unit": 0.0, "formation_energy_with_spin_orbit_eV_per_atom": -1.075, "band_gap_with_spin_orbit_eV": 1.11, "dimensions_of_bonding": 3, "is_polar": false, "nearest_neighbours_Å": {"Mn–Te": 2.65, "Sc–Te": 2.94, "Na–Te": 3.3}, "neighbours": {"Na": "8 Te (2 at 3.30, 4 at 3.35 and 2 at 3.90 Å) and 2 Mn at 3.68 Å", "Mn": "4 Te (2 at 2.65 and 2 at 2.68 Å) and 4 Sc at 3.52 Å [MnTe₄ tetrahedron, angles 102 to 111°]", "Sc": "6 Te (4 at 2.94 and 2 at 3.07 Å) and 4 Mn at 3.52 Å [ScTe₆ octahedron, angles 86 to 94°]", "Te1": "2 Mn at 2.68 Å (102° apart), 2 Sc at 3.07 Å and 2 Na at 3.30 Å", "Te2": "1 Mn at 2.65 Å, 2 Sc at 2.94 Å and 3 Na (2 at 3.35 and 1 at 3.90 Å)"}, "lowest_mixture_of_other_formulas": [{"formula": "NaScTe2", "space_group": "R-3m", "share_of_atoms": 0.667, "formation_energy_eV_per_atom": -1.409, "structure_is_by_analogy": true}, {"formula": "MnTe", "space_group": "P4/nmm", "share_of_atoms": 0.333, "formation_energy_eV_per_atom": -0.568, "structure_is_from": "our own calculations"}], "energy_above_that_mixture_meV_per_atom": 46}, "notes_on_the_results": {"notes": ["Through its 8 Te, Na shares faces with 2 Na, edges with 4 Na, 3 Mn and 6 Sc, and corners with 4 Mn and 4 Sc. Through its 4 Te, Mn shares edges with 3 Na and 4 Sc, and corners with 4 Na and 2 Mn (Mn–Te–Mn 102°). Through its 6 Te, Sc shares edges with 6 Na, 4 Mn and 2 Sc, and corners with 4 Na and 2 Sc (Sc–Te–Sc 132°).", "The formation energy is relative to bcc Na, antiferromagnetic δ-Mn (lower in r²SCAN+rVV10 than its usual form), hcp Sc (ferromagnetic in r²SCAN+rVV10, unlike the real metal; the moments lower that metal by about 40 meV per Sc atom) and trigonal Te.", "The MnTe in the mixture lies 12 meV per atom below its usual form, which is in space group P6_3/mmc (COD 1537607).", "Its band edges weren't searched for again with spin–orbit coupling, so its gap with that may be too wide."], "on_the_method": {"known_error": "On compounds with a large volume per atom in our tests, it missed measured formation enthalpies by 0.06 eV per atom and volumes by 1.7% on average. Its competing phases and elements may have used any of our builds. Put on one zero, their energies agreed within 0.13 meV per atom in nine of ten, but about one magnetic run in fifty ended in another state."}}, "run_times": {"relaxation_and_ground_state": ["The learned potential PET-OMat, first guess at the structure, which DFT may not use (12 atoms): 6 s on 4 vCPUs (AMD EPYC).", "r²SCAN+rVV10 single point (12 atoms, 24 k-points, spin-polarised): 23 s on 4 vCPUs (Intel Xeon).", "r²SCAN+rVV10 single point, 14 runs (spin-polarised): from 9 s (12 atoms, 81 k-points, light settings) to 51 s (24 atoms, 60 k-points) on 16 vCPUs (Intel Xeon), summing to 5.0 min.", "r²SCAN+rVV10 relaxation, 2 runs (spin-polarised): 29 s (12 atoms, 81 k-points, 6 steps) and 37 s (24 atoms, 12 k-points, 5 steps) on 16 vCPUs (Intel Xeon).", "r²SCAN+rVV10 single point with band energies, 4 runs (24 atoms, spin-polarised): from 38 s (12 k-points, bands at 13 k-points) to 98 s (60 k-points, bands at 70 k-points) on 16 vCPUs (Intel Xeon), summing to 4.2 min.", "r²SCAN+rVV10+SOC single point with band energies (24 atoms, 12 k-points, bands at 13 k-points): 81 s on 16 vCPUs (Intel Xeon).", "Together these used 3.1 vCPU-hours."]}}